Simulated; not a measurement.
{"material": "amorphous Sb₃₆Ge₃₁Se₃₃", "family": "selector and phase-change alloys", "design": {"base": "Sb", "second": "Ge", "second_percent": 31, "third": "Se", "third_percent": 33, "fourth": null, "fourth_percent": 0}, "nominal_atomic_percent": {"Ge": 31.0, "Sb": 36.0, "Se": 33.0}, "method": "One cell of this glass, which learned potentials quenched from the melt and DFT then relaxed. One cell's values scatter about the glass's. The melts were cooled under a load, which was chosen to bring six trial glasses near their measured densities. So fast a quench leaves more disorder than a real glass has, and the composition may really crystallise or unmix. VASP then calculated the cells in r²SCAN+rVV10 at one k-point, without spin. A cell counts as relaxed if no force is over 0.15 eV/Å. A learned potential proposes how the ions follow a strain or a field, and directions in which it slides are pinned. That can leave one cell's modulus a fifth too high. The moduli are Voigt's averages, an upper bound. Neighbours are counted within 0.4 Å of the sum of their covalent radii but not across four-membered rings, and their means are over the atoms. The mean bond length averages each kind of bond's median. The formation energy is from the elements' crystals and molecules, whose runs had their own cutoff and k-meshes, with no correction. The electrons' responses are plain r²SCAN's. The spectrum is of independent electrons on a finer mesh, with the empty bands raised by HSE06's shift. Tauc's line is fitted where α is 100,000 to 400,000 per cm. The index is at 1550 nm, from that spectrum alone. The index leaves out the defects' absorption, below the Tauc gap or under 0.25 eV in r²SCAN. A nearly gapless cell's index can be a fifth from the others'.", "check_against_measurements": {"summary": "Against measurements on chalcogenide films and glasses, this method's mean error, and its root-mean-square error in a change, were: density 3% low and 4% (32 cases, and 1 with no value); Young's modulus 14% low and 20% (32 cases); index 7% high and 11% (18 cases); dielectric constant κ 4% high and 24% (8 cases, and 2 with no value); Tauc gap 22% low and 29% (27 cases). Over amorphous materials of all sorts, they were 1% high and 2% for 50 bond lengths, and 1% high and 13% for 53 coordination numbers. Between like materials the Tauc gap did no better than predicting no change. There were too few cases to judge dielectric constant κ. No formation energy or thermal conductivity was compared.", "properties": {"density": {"bar": "met", "least_change_taken_as_resolved": "10%"}, "Young's modulus": {"bar": "missed, with an error in a change of 20%, against a bar of 13% and 44% for predicting no change", "least_change_taken_as_resolved": "22%"}, "refractive index": {"bar": "missed, with an error in a change of 11%, against a bar of 3.5% and 22% for predicting no change", "least_change_taken_as_resolved": "13%"}, "mean bond length": {"bar": "missed, with an error in a change of 2.7% among films, against a bar of 2% and 22% for predicting no change", "least_change_taken_as_resolved": "4%"}, "mean coordination number": {"bar": "missed, with an error in a change of 13% (15% among films), against a bar of 10% and 69% for predicting no change", "least_change_taken_as_resolved": "17%"}}, "failed": {"Tauc gap, between like materials": "an error in a change of 29%, against a bar of 9% and 24% for predicting no change"}}, "atoms_in_the_cell": {"Ge": 31, "Sb": 36, "Se": 33}, "density_g_per_cm3": 5.407, "youngs_modulus_gpa": 30.867, "mean_coordination": 3.06, "mean_bond_length_angstrom": 2.631, "formation_energy_ev_per_atom": -0.019, "bulk_modulus_gpa": 24.101, "shear_modulus_gpa": 11.996, "failures": [], "structure_from_the_learned_potential": {"cubic_cell_side_angstrom": 14.013, "positions_angstrom": {"Ge": [[0.716, 10.967, 11.81], [12.892, 13.288, 6.971], [13.0, 2.695, 0.225], [9.485, 8.847, 0.75], [6.49, 7.503, 12.824], [9.209, 7.426, 8.925], [1.974, 11.759, 8.718], [10.067, 9.864, 4.082], [1.239, 2.78, 7.498], [5.486, 3.361, 6.008], [11.45, 10.374, 0.428], [8.99, 7.561, 12.731], [3.791, 5.118, 12.7], [0.103, 9.909, 3.349], [3.23, 8.71, 2.157], [9.981, 0.119, 13.522], [9.644, 4.358, 1.931], [11.315, 4.33, 9.414], [7.773, 10.589, 3.618], [7.769, 13.756, 12.284], [13.135, 1.574, 7.848], [11.899, 13.52, 4.72], [2.037, 13.915, 9.899], [7.529, 2.051, 8.696], [8.939, 3.224, 12.404], [3.844, 9.246, 10.648], [2.013, 3.457, 5.275], [3.974, 0.491, 11.481], [7.749, 9.83, 6.665], [5.456, 12.871, 9.788], [13.592, 13.047, 12.802]], "Sb": [[2.845, 6.957, 8.201], [7.877, 6.026, 3.082], [1.702, 10.787, 1.417], [13.987, 2.943, 3.639], [2.027, 6.105, 5.522], [5.706, 7.823, 1.407], [10.092, 1.02, 3.376], [3.526, 9.062, 4.87], [12.908, 6.441, 8.373], [12.081, 0.362, 1.31], [10.417, 10.174, 6.72], [2.536, 3.131, 11.389], [10.651, 5.51, 12.187], [1.869, 6.406, 2.146], [7.21, 10.301, 1.046], [13.876, 9.309, 13.707], [0.743, 9.534, 5.841], [1.267, 12.323, 6.236], [6.977, 12.225, 5.687], [4.12, 11.857, 5.059], [2.832, 0.64, 1.581], [8.926, 4.834, 5.545], [6.457, 0.27, 3.049], [13.497, 0.511, 10.394], [10.378, 7.491, 2.875], [11.909, 11.355, 2.958], [5.554, 5.903, 8.294], [10.11, 9.087, 10.809], [13.676, 3.222, 11.719], [9.549, 13.843, 8.946], [1.397, 4.765, 9.29], [11.867, 5.116, 0.758], [0.578, 6.464, 13.564], [5.392, 1.635, 0.622], [7.942, 11.88, 10.382], [11.931, 12.225, 9.211]], "Se": [[9.517, 12.969, 6.404], [2.59, 7.084, 12.059], [2.142, 0.005, 13.216], [10.636, 1.603, 11.628], [10.826, 3.867, 4.038], [3.975, 2.183, 4.638], [8.634, 13.072, 2.156], [5.783, 13.257, 13.511], [5.414, 5.683, 5.597], [7.637, 2.501, 5.537], [7.082, 8.596, 8.561], [0.035, 0.305, 3.654], [8.673, 2.44, 0.784], [10.601, 7.426, 6.957], [0.58, 10.01, 9.599], [12.238, 7.62, 11.297], [8.884, 5.089, 9.227], [4.301, 10.995, 8.567], [11.084, 11.906, 12.592], [1.17, 3.063, 1.303], [13.555, 5.363, 6.04], [6.08, 0.181, 7.846], [5.037, 3.289, 8.382], [3.057, 10.947, 12.223], [13.517, 7.685, 2.797], [7.029, 1.933, 11.361], [6.037, 9.581, 11.787], [11.121, 2.722, 7.487], [2.665, 0.908, 7.809], [4.665, 12.398, 2.55], [4.211, 4.977, 0.986], [5.886, 5.515, 11.582], [6.951, 8.561, 4.813]]}}, "structure_relaxed_by_dft": {"cubic_cell_side_angstrom": 14.158, "positions_angstrom": {"Ge": [[0.83, 11.237, 11.894], [12.926, 13.305, 7.008], [13.24, 2.39, 0.104], [9.587, 8.906, 0.494], [6.562, 7.544, 12.787], [9.438, 7.431, 8.843], [2.091, 11.965, 8.657], [10.183, 9.725, 3.852], [1.12, 2.813, 7.579], [5.423, 3.435, 6.001], [11.569, 10.384, 0.253], [9.083, 7.587, 12.652], [3.796, 5.23, 12.657], [14.157, 9.979, 3.202], [3.312, 8.971, 2.036], [10.063, 0.06, 14.123], [10.006, 4.155, 2.014], [11.527, 4.498, 9.447], [7.823, 10.395, 3.578], [7.876, 13.898, 12.769], [13.205, 1.463, 7.868], [10.9, 12.853, 5.628], [2.155, 14.082, 9.907], [7.927, 1.964, 9.291], [9.161, 3.204, 12.853], [3.839, 9.39, 10.632], [1.944, 3.546, 5.366], [4.105, 0.415, 11.534], [8.155, 9.918, 6.631], [5.624, 12.93, 10.124], [13.841, 13.31, 13.069]], "Sb": [[2.73, 7.08, 8.279], [7.945, 5.79, 2.427], [1.575, 10.92, 1.306], [14.143, 3.363, 3.529], [2.031, 6.211, 5.58], [5.783, 7.9, 1.276], [10.194, 0.621, 3.822], [3.577, 9.151, 4.789], [12.95, 6.649, 8.27], [12.386, 0.198, 1.918], [10.884, 10.129, 6.379], [2.664, 3.195, 11.272], [10.783, 5.482, 12.331], [1.962, 6.601, 2.165], [7.341, 10.398, 0.974], [14.008, 9.419, 13.628], [0.765, 9.732, 5.714], [1.244, 12.567, 6.149], [7.203, 12.156, 5.511], [4.342, 11.868, 5.205], [2.621, 0.659, 1.607], [8.546, 5.118, 5.182], [6.295, 0.319, 3.28], [13.772, 0.465, 10.566], [10.377, 7.408, 2.545], [11.939, 11.369, 2.705], [5.487, 6.125, 8.116], [10.357, 9.068, 10.722], [13.961, 3.34, 11.822], [9.771, 13.974, 9.6], [1.284, 4.878, 9.361], [12.184, 4.899, 0.677], [0.607, 6.616, 13.778], [5.313, 1.666, 0.837], [8.091, 11.965, 10.918], [12.236, 12.371, 9.448]], "Se": [[9.198, 13.812, 7.086], [2.525, 7.178, 12.096], [2.17, 0.17, 13.271], [10.95, 1.658, 12.312], [10.79, 3.965, 4.265], [3.864, 2.229, 4.67], [8.532, 13.321, 2.359], [5.712, 13.517, 13.798], [5.369, 5.742, 5.426], [7.584, 2.66, 5.455], [7.489, 8.894, 8.65], [13.908, 0.862, 4.093], [8.775, 2.275, 0.999], [10.73, 7.291, 6.821], [0.626, 10.283, 9.641], [12.422, 7.678, 11.465], [9.028, 5.128, 9.185], [4.437, 11.161, 8.658], [11.254, 12.081, 12.762], [1.373, 3.074, 1.286], [13.672, 5.519, 6.023], [6.199, 0.421, 8.464], [4.938, 3.578, 8.337], [3.169, 11.075, 12.313], [13.687, 7.69, 2.737], [7.243, 1.97, 11.78], [6.047, 9.626, 11.769], [11.239, 2.698, 7.738], [2.682, 1.025, 7.828], [4.689, 12.481, 2.674], [4.268, 5.129, 0.771], [5.852, 5.634, 11.467], [7.205, 8.456, 4.975]]}}, "run_times": ["melt and quench on a learned NEP in LAMMPS, and an anneal on PET-MAD-S 1.6, 6 runs (100 atoms): 1,100 to 1,967 s each on 4 vCPUs (AMD EPYC).", "r²SCAN+rVV10 relaxation in VASP, 6 runs (100 atoms): 570 to 1,295 s each on 16 vCPUs (AMD EPYC, Intel Xeon).", "r²SCAN response to a field in VASP, 2 runs (100 atoms): 2,264 to 4,000 s each on 16 vCPUs (AMD EPYC, Intel Xeon).", "r²SCAN+rVV10 elastic constants in VASP, 6 runs (100 atoms): 574 to 1,342 s each on 16 vCPUs (AMD EPYC, Intel Xeon).", "HSE06 levels in VASP, 4 runs (100 atoms): 155 to 228 s each on 16 vCPUs (AMD EPYC).", "r²SCAN optical spectrum in VASP, 4 runs (100 atoms): 380 to 701 s each on 16 vCPUs (AMD EPYC, Intel Xeon).", "r²SCAN+rVV10 force constants in VASP (100 atoms): 498 s on 16 vCPUs (AMD EPYC).", "r²SCAN response to a field in VASP, with no result, 2 runs: 80 to 81 s each on 16 vCPUs (AMD EPYC, Intel Xeon)."]}